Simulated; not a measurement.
{"formula": "YCuSi", "space_group": "I4_1md", "property": "Bader charges", "method": {"name": "r²SCAN, with Bader's analysis of the density", "program": "our DFT code", "known_error": "In our tests on over 100 crystals, our DFT code's and VASP's mean charges of an element differed by 0.01 e in the median, and by about 0.3 e at most, in perchlorates, where our DFT code's match a calculation with all the electrons."}, "notes": ["A Bader charge is not an oxidation state: in a salt it's usually smaller, and in an alloy it also counts how the atoms share the space.", "Our own script averages the atoms' charges, and gives any maximum of the density on a bond between two like atoms of a non-metal or metalloid to those atoms.", "Electrons between the atoms, as in an electride, count as an atom's unless the density has a maximum there."], "values": {"mean_charges_e": {"Y": 1.74, "Cu": -0.84, "Si": -0.91}, "mean_basin_volumes_Å3": {"Y": 15.6, "Cu": 18.5, "Si": 22.2}}, "structure": {"cell": {"a": 4.026, "c": 13.886}, "sites": [["Y", "4a", 0, 0, 0], ["Cu", "4a", 0, 0, 0.4153], ["Si", "4a", 0, 0, 0.5835]], "relaxed_in": "r²SCAN", "starting_structure": "a calculated one from the Alexandria database"}, "ground_state": {"method": "r²SCAN", "program": "our DFT code", "energy_above_hull_meV_per_atom": 32, "magnetic_order": "none"}, "notes_on_the_results": {"notes": ["The remaining notes are on the crystal's structure and ground state.", "The crystal lies 32 meV per atom above another structure of this formula, a measured one (COD 1542223) in space group P6_3/mmc."]}, "run_times": {"this_property": ["Our DFT code, r²SCAN single point with Bader charges (6 atoms, 800 k-points): 24 s on 4 vCPUs (Intel Xeon)."]}}